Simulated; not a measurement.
{"formula": "Y2MgVO6", "space_group": "C2/m", "property": "band gap", "method": {"name": "HSE06, without phonons or spin–orbit coupling", "program": "dft", "known_error": "In our tests on seven magnetic oxides of Ti or V, HSE06's gap was 0.9 to 2.2 eV wider than the measured one."}, "notes": ["Whether the gap is direct is judged in the zone of the magnetic cell, which is twice as large as the crystal's primitive cell and folds its bands.", "Excitations within a partly filled d shell can absorb light far below this gap.", "The remaining notes are on the crystal's structure and ground state.", "r²SCAN+U can choose the wrong magnetic order, or give one to a crystal that really has none.", "A U can give moments to a compound with one d electron that really has none, as it does the metal SrVO₃, and VO₂, whose ions really pair."], "values": {"band_gap_eV": 3.01, "gap_type": "indirect, but nearly direct", "least_direct_gap_eV": 3.03, "sizes_of_the_largest_moments_within_atomic_spheres_μB": {"V": 0.78}}, "structure": {"cell": {"a": 9.347, "b": 5.411, "c": 5.407, "beta": 125.19}, "sites": [["Y", "4i", 0.2503, 0, 0.7779], ["Mg", "2a", 0, 0, 0], ["V", "2d", 0, 0.5, 0.5], ["O", "4i", 0.2658, 0, 0.3783], ["O", "8j", 0.065, 0.2533, 0.8106]], "relaxed_in": "r²SCAN+U (U = 1 eV on V)", "starting_structure": "a calculated one from the Alexandria database"}, "ground_state": {"method": "r²SCAN+U", "program": "dft", "energy_above_hull_meV_per_atom": 58, "band_gap_eV": 1.36, "magnetic_order": "antiferromagnetic"}, "run_times": {"this_property": ["HSE06 single point with band energies (20 atoms, 32 k-points, bands at 1 k-point, spin-polarised): 40 s on 16 vCPUs (AMD EPYC)."]}}